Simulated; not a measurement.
{"formula": "RbKNiBr4", "space_group": "P2_1/m", "property": "altermagnetism and spin splitting", "method": {"name": "r²SCAN+U+rVV10 (U = 2.4 eV on Ni)", "program": "dft", "known_error": "Its classing of a given order agreed with a second analysis for all 137 antiferromagnets in our tests, so it is as sure as the calculated order and structure."}, "notes": ["In the calculated order, spins are opposed in half of the Ni–Ni pairs at 5.68 Å and in half at 6.63 Å. The real crystal's pattern can be another.", "The remaining notes are on the crystal's structure and ground state.", "In our tests on five chlorides and bromides, the gap in r²SCAN with a U was up to 1.5 eV too narrow.", "r²SCAN+U+rVV10 can choose the wrong magnetic order, or give one to a crystal that really has none."], "values": {"is_altermagnet": false, "largest_spin_moment_within_a_sphere_μB": 1.64}, "structure": {"cell": {"a": 6.852, "b": 7.312, "c": 9.723, "beta": 111.08}, "sites": [["Rb", "2e", 0.2215, 0.25, 0.4241], ["K", "2e", 0.3018, 0.25, 0.9569], ["Ni", "2e", 0.7218, 0.25, 0.8006], ["Br", "2e", 0.8803, 0.25, 0.0644], ["Br", "2e", 0.9017, 0.25, 0.631], ["Br", "4f", 0.5158, 0.4974, 0.2585]], "relaxed_in": "r²SCAN+U+rVV10 (U = 2.4 eV on Ni)", "starting_structure": "a calculated one from the Alexandria database"}, "ground_state": {"method": "r²SCAN+U+rVV10", "program": "dft", "energy_above_hull_meV_per_atom": 52, "magnetic_order": "antiferromagnetic"}, "notes_on_the_results": {"notes": ["It isn't an altermagnet, since a translation takes one spin's atoms to the other's, which makes the two spins' bands the same at every k-point. None of the orders that were searched is one."]}}